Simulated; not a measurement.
{"formula": "Tl2CdSiSe4", "space_group": "I-42m", "property": "electric field gradients and quadrupole couplings", "method": {"name": "r²SCAN+rVV10", "program": "dft", "known_error": "In our tests on 74 crystals, 83 quadrupole couplings of various elements lay typically 10% from the measured ones, and within 25% four times in five, though small ones can be far off."}, "notes": ["The gradients are for atoms at rest. Vzz is the tensor's principal value of largest size.", "Spin–orbit coupling is left out, which can move the gradients at and beside Tl. In our tests it moved some heavy elements' by next to nothing, and Bi's in Bi₂Se₃ by over half.", "We haven't compared a gradient at Tl with measurement, so the known error doesn't cover it.", "The remaining notes are on the crystal's structure and ground state.", "Without spin–orbit coupling, a narrow gap in r²SCAN+rVV10 of a compound of Sb, Te, Hg or Tl can be too wide as well as too narrow.", "With spin–orbit coupling a gap in r²SCAN+rVV10 is usually too narrow, so it needn't be nearer the real one than the gap without."], "values": {"sites": {"Tl": {"Vzz_1e21_V_per_m2": -9.04, "asymmetry": 0.29}, "Cd": {"Vzz_1e21_V_per_m2": -6.77, "asymmetry": 0.0, "Vzz_axis": "along c"}, "Si": {"Vzz_1e21_V_per_m2": -0.144, "asymmetry": 0.0}, "Se": {"Vzz_1e21_V_per_m2": 21.2, "asymmetry": 0.53}}}, "structure": {"cell": {"a": 7.991, "c": 6.676}, "sites": [["Tl", "4c", 0, 0.5, 0], ["Cd", "2a", 0, 0, 0], ["Si", "2b", 0, 0, 0.5], ["Se", "8i", 0.1622, 0.1622, 0.2918]], "relaxed_in": "r²SCAN+rVV10", "starting_structure": "a calculated one, made by putting other elements into a structure from the Materials Project or the Crystallography Open Database and relaxing it with the learned potential PET-OMat"}, "ground_state": {"method": "r²SCAN+rVV10", "program": "dft", "energy_above_hull_meV_per_atom": 0, "magnetic_order": "none"}, "run_times": {"this_property": ["r²SCAN+rVV10 single point with electric field gradients (8 atoms, 192 k-points): 17 s on 4 vCPUs (Intel Xeon)."]}}